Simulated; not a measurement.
{"formula": "Ba2U2O7", "space_group": "Imma", "property": "dielectric response", "method": {"name": "r²SCAN+U (U = 1 eV on uranium) finite displacements for the vibrations and the Born charges, by forces and Berry phases, and HSE06 perturbation theory for the electronic permittivity, at 0 K, in its magnetic order", "program": "dft", "known_error": "In our tests of this method on magnetic insulators in which HSE06 gave a value, most of them with a U, the electronic permittivity was typically 5% from the measured one (12 crystals, whose mean errors reached 10%), and the static one typically 7% (15, many measured at room temperature, whose mean errors reached 21%)."}, "notes": ["Perturbation theory here doesn't take r²SCAN with spin, so the electronic permittivity is HSE06's, on the same structure.", "The indices and the reflectance, at normal incidence, hold well below the gap and above the vibrations, and the polarisability is by Clausius and Mossotti's relation. A single permittivity is a mean over directions, and the single index and the reflectance follow from the mean electronic permittivity. The principal indices are listed lowest first, and the birefringence is their spread.", "Tensors have x along a and y in the plane of a and b, and a Born tensor is that of the atom at its site's listed position, with a row for each direction of the field. An element's sites are numbered in the structure's order.", "The listed frequencies are harmonic, at Γ and transverse, with each degenerate set given once. Stability away from Γ wasn't calculated.", "The values leave out spin–orbit coupling.", "The remaining notes are on the crystal's structure and ground state.", "The ground state's moments on uranium are the spins alone, without the orbital moments that spin–orbit coupling brings. The real moments on uranium, and their order, may be quite different, or they may vanish.", "In our tests on UO₂, CeO₂ and CeF₃, the gap in r²SCAN+U was about 1 to 3 eV too narrow (against the measured gaps in Chen and Kaltsoyannis, J. Phys. Chem. C 126, 11426, 2022; Lukens et al., Chemical Science, 2023; and Itoh et al., Journal of Luminescence, 2009).", "With spin–orbit coupling a gap in r²SCAN+U is usually too narrow, so it needn't be nearer the real one than the gap without.", "r²SCAN+U can choose the wrong magnetic order, or give one to a crystal that really has none."], "caution": "The crystal's structure or ground state is in some doubt; see the notes after the results.", "values": {"static_permittivity": 19.1, "electronic_permittivity": 3.95, "ionic_permittivity": 15.1, "refractive_index": 1.99, "principal_refractive_indices": [1.985, 1.987, 1.993], "birefringence": 0.008, "reflectance_below_the_gap": 0.109, "electronic_polarisability_Å3_per_formula_unit": 22.6, "static_permittivity_tensor": [[15.0, 0, 0], [0, 19.5, 0], [0, 0, 22.8]], "electronic_permittivity_tensor": [[3.94, 0, 0], [0, 3.97, 0], [0, 0, 3.95]], "born_charges_e": [{"site": "Ba1", "mean": 2.84, "tensor": [[2.82, 0, 0], [0, 2.4, -0.12], [0, 0.11, 3.29]]}, {"site": "Ba2", "mean": 2.82, "tensor": [[2.73, 0, -0.44], [0, 2.9, 0], [-0.84, 0, 2.81]]}, {"site": "U1", "mean": 5.69, "tensor": [[5.64, 0, 0], [0, 6.12, -0.47], [0, 0.14, 5.3]]}, {"site": "U2", "mean": 5.99, "tensor": [[6.11, 0, 0.54], [0, 6.01, 0], [0.29, 0, 5.86]]}, {"site": "O1", "mean": -2.52, "tensor": [[-4.92, 0, 0], [0, -1.29, 0], [0, 0, -1.34]]}, {"site": "O2", "mean": -2.39, "tensor": [[-1.52, 0, 0], [0, -2.21, 0.88], [0, 0.86, -3.44]]}, {"site": "O3", "mean": -2.51, "tensor": [[-2.34, -1.09, -0.66], [-1.09, -2.93, -1.41], [-0.65, -1.44, -2.26]]}], "infrared_active_frequencies_cm-1": [41, 44, 59, 75, 75, 76, 83, 86, 95, 107, 107, 120, 135, 136, 146, 154, 194, 223, 243, 258, 265, 282, 287, 293, 309, 325, 327, 357, 434, 443, 455, 465, 472, 482], "permittivity_that_each_adds": [1.94, 0.01, 1.59, 0.09, 1.04, 0.19, 0.55, 1.02, 0.42, 0.07, 0.0, 0.09, 0.04, 0.33, 0.27, 0.5, 0.01, 0.11, 0.6, 0.12, 0.17, 0.0, 0.08, 0.81, 0.1, 0.21, 1.3, 0.32, 0.9, 0.85, 0.73, 0.33, 0.34, 0.01], "other_optical_frequencies_cm-1": [69, 76, 109, 138, 143, 148, 169, 226, 230, 233, 255, 262, 269, 277, 296, 309, 316, 330, 342, 370, 374, 385, 390, 431, 471, 561, 698, 733, 737], "highest_polar_longitudinal_frequency_cm-1": 664}, "structure": {"cell": {"a": 8.188, "b": 11.339, "c": 8.224}, "sites": [["Ba", "4a", 0, 0, 0], ["Ba", "4c", 0.25, 0.25, 0.25], ["U", "4b", 0, 0, 0.5], ["U", "4d", 0.25, 0.25, 0.75], ["O", "4e", 0, 0.25, 0.8391], ["O", "8h", 0, 0.0933, 0.2844], ["O", "16j", 0.2046, 0.119, 0.567]], "relaxed_in": "r²SCAN+U (U = 1 eV on uranium)", "starting_structure": "a calculated one from the Materials Project"}, "ground_state": {"method": "r²SCAN+U", "program": "dft", "energy_above_hull_meV_per_atom": 0, "magnetic_order": "ferrimagnetic", "kind_of_order_is_decided_in_this_method": false}, "notes_on_the_results": {"notes": ["Of the 15.1 that the ions add to the mean permittivity, 1.94 comes from the vibration at 41 cm⁻¹ (kinetic energy 90% Ba), 1.59 from that at 59 cm⁻¹ (82% Ba and 12% U) and 1.30 from that at 327 cm⁻¹ (72% O and 27% U). The polar vibrations' mean frequency, weighted by what each adds and taken over inverse squares, is 82 cm⁻¹.", "The lowest optical vibration's kinetic energy is 90% Ba, and the highest one's 100% O.", "The structure's symmetry forbids piezoelectricity.", "For comparison, the crystal was relaxed again and calculated wholly in PBEsol, with a U of 4 eV on uranium. Its volume there is 1.6% smaller. Its gap on the k-mesh is then 3.26 eV. That gives a mean electronic permittivity of 4.43 and a static one of 22.8, with the lowest vibration at 37 cm⁻¹. That relaxation, and any run in PBEsol with phonons or Berry phases, count in this record's times, but not in its values.", "The remaining notes are on the crystal's structure and ground state.", "The magnetic order is undecided, since the lowest states are too close to rank with confidence. Its opposed U moments are equal, as in an antiferromagnet, and it counts as ferrimagnetic only because no symmetry relates their sites."]}, "run_times": {"this_property": ["r²SCAN+U finite-difference Γ-point phonons with their ground state (22 atoms, 48 k-points, spin-polarised): 20 min on 16 vCPUs (AMD EPYC).", "r²SCAN+U single point with Berry-phase polarisation, 22 runs (22 atoms, 4×4×4 k-mesh, spin-polarised): 73 s to 3.0 min each on 16 vCPUs (AMD EPYC), summing to 52 min.", "HSE06 single point (22 atoms, 16 k-points, spin-polarised): 3.0 min on 16 vCPUs (AMD EPYC).", "HSE06 DFPT permittivity and Born charges with their ground state (22 atoms, 16 k-points, spin-polarised): 20 min on 32 vCPUs (AMD EPYC).", "PBEsol+U single point, 4 runs (22 atoms, spin-polarised): from 25 s (16 k-points, light settings) to 57 s (3×3×3 k-mesh) on 4 vCPUs (AMD EPYC), summing to 2.6 min.", "PBEsol+U single point (22 atoms, 5×5×5 k-mesh, spin-polarised): 49 s on 16 vCPUs (AMD EPYC).", "PBEsol+U search for the lowest filling of the orbitals, 2 runs (22 atoms, 2×2×2 k-mesh, spin-polarised, light settings): 23 to 25 s each on 4 vCPUs (AMD EPYC).", "PBEsol+U relaxation (22 atoms, 3×3×3 k-mesh, spin-polarised, 8 steps): 92 s on 16 vCPUs (Intel Xeon).", "PBEsol+U single point with band energies, 2 runs (22 atoms, 5×5×5 k-mesh, spin-polarised): 53 s (bands at 4 k-points) and 58 s (bands at 55 k-points) on 16 vCPUs (AMD EPYC).", "PBEsol+U DFPT Γ-point phonons, permittivity and Born charges with their ground state (22 atoms, 3×3×3 k-mesh, spin-polarised): 15 min on 16 vCPUs (AMD EPYC).", "Together these used 36 vCPU-hours."]}}